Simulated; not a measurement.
{"step": "acac* → CH3CCHC(CH3)O* + O*", "abbreviations": {"acac": "acetylacetonate, C5H7O2"}, "face": "CoSi(100)", "about": "Part of a network of reactions for the thermal atomic layer deposition of CoSi on itself. The slab was cut from the crystal at rev-vdW-DF2's lattice (a = 4.419 Å), and is 7.5 Å thick, with its lowest 50% of atoms held and Co and Si outermost. In rev-vdW-DF2 it had the lowest surface energy, by only 1 to 3%, of 29 endings of 6 low-index faces that aren't polar, each in its smallest cell, at chemical potentials midway between those of the film's equilibria with its two neighbouring solids. In rev-vdW-DF2's tests of this slab with Cl, CO and an adatom, a finer k-mesh than the energies' moved an energy of adsorption by up to 0.008 eV (0.5%), a wider cell (where the site was the same) by 0.005 eV (0.3%), and more held layers by 0.01 eV (0.7%), where the percentages are of those energies' mean size. The clean slab has no moment in rev-vdW-DF2, but r²SCAN+rVV10 has a magnetic state that is 20 meV an atom lower, which isn't used.", "method": "Plane-wave PAW DFT in our DFT code. rev-vdW-DF2 made the structures and vibrations, from starts that learned potentials proposed, and r²SCAN+rVV10, optB88-vdW and RPBE are single points on those structures. optB88-vdW is close kin to rev-vdW-DF2, so their agreement shows little, and RPBE has no dispersion, so it binds large fragments too weakly. A star marks what is adsorbed. Each fragment is alone in its cell on a clean face, where a film that grows is crowded and rough. Energies are electronic, with no zero-point energy unless they say so. The slab is Co48Si48, with its lowest 48 atoms held, in a cell of 1.17 nm² by 25 Å, with a dipole correction. Its k-mesh is 2×2 shifted for structures and 3×3 for energies, which are extrapolated from a Gaussian smearing of 0.2 eV. Each energy had a search for lower electronic states. rev-vdW-DF2's also tested for a magnet, and the other methods have spin only where it found one. Wavenumbers are with the slab held still, so by the reduced mass the stretch of a bond to one of its atoms is too low, by up to about half where that atom is much the lighter. Reactants and products are each at their lowest found, and apart, from runs that aren't among those timed here. Atoms count as bonded within 1.22 times the sum of their covalent radii plus 0.1 Å, and hollows of different stacking aren't told apart.", "search": "The learned potential PET-MAD began 18 scans and 40 guesses with the bonds half made, and refined the lowest, which it also tried at 24 other places. Another learned potential climbed from 32 copies of the lowest tops. DFT tried 3 of the lowest paths, and a lower one may exist. Moves between sites and conformers are taken to be faster than the step. One calculator jumped between all these structures, which is the likely cause of any warning on its trajectory's energy.", "known_errors": ["Against 15 barriers of small molecules on Ru, Rh, Ir and NiAl, derived from measurements (three are those of functionals that match molecular beams, one of them RPBE), the mean absolute error was 0.41 eV (46% of the mean size) in rev-vdW-DF2, 0.50 (55%) in r²SCAN+rVV10, 0.35 (39%) in optB88-vdW and 0.16 (18%) in RPBE. On average rev-vdW-DF2 put the 7 from the gas 0.56 eV (77%) too low, the 5 splittings on the surface 0.29 eV (31%) too low and the 3 recombinations 0.28 eV (22%) too high. In rev-vdW-DF2, 29 differences between them of over 0.2 eV (0.87 on average) were 58% off, and 86% had the right sign. So rev-vdW-DF2 missed our pass mark (0.2 eV and 25%, with differences under 50% off and 85% right in sign). RPBE met it. Trends between faces are barely tested. No measured case had a halogen, a precursor or a large ligand, or was on Mo or a silicide.", "A random 162 steps were searched again on PET-MAD alone, about three times as hard and from another seed. In rev-vdW-DF2 its top was over 0.1 eV lower (about 14% of a typical barrier) in 24, and that much higher in 11. Only 10 of the lower ones were converged saddles that lead to the products, and those were at most 0.5 eV lower.", "As a test of the program alone, VASP made r²SCAN+rVV10 single points on the same structures for 1099 steps of smaller fragments without spin. Its barriers differed from our DFT code's by a mean 0.004 eV (0.6% of their mean size), and by at most 0.03."], "outcome": "The top is a saddle that was converged on DFT's forces, with a negative curvature along its mode. DFT relaxations from its two sides gave the structures before and after it. Those could stop at 0.05 eV/Å, so either may be a shelf and no true minimum.", "top_above_the_reactants_eV": {"rev-vdW-DF2": 0.83, "r²SCAN+rVV10": 0.86, "optB88-vdW": 0.85, "RPBE": 1.07, "range": "0.24 eV, 27% of their mean size (0.03 eV without RPBE)"}, "reaction_energy_eV": {"rev-vdW-DF2": -0.05, "r²SCAN+rVV10": -0.11, "optB88-vdW": -0.04, "RPBE": 0.26, "range": "0.37 eV, 322% of their mean size (0.07 eV without RPBE)", "signs": "differ, but only by RPBE's"}, "rates": {"about": "By transition-state theory, at kT/h over the highest in free energy of the top and the two sides, with no tunnelling, diffusion or count of equivalent paths. Where two fragments meet, a constant is per site, and is to be multiplied by both coverages. The adsorbate's atoms vibrate harmonically on a rigid slab, with imaginary modes and those under 50 cm⁻¹ raised to that, which understates the entropy of what is loosely bound.", "°C": [200, 300, 400], "forward": {"rev-vdW-DF2_zero_point_change_to_the_top_eV": -0.05, "rev-vdW-DF2_prefactor_over_the_top_at_300_°C_per_s": "1.1e+12", "log10_rate_constant_per_s": {"rev-vdW-DF2": [3.6, 5.1, 6.2], "r²SCAN+rVV10": [3.3, 4.8, 5.9], "optB88-vdW": [3.4, 4.9, 6.0], "RPBE": [1.1, 3.0, 4.4], "range": [2.5, 2.1, 1.8], "range_without_RPBE": [0.3, 0.3, 0.3]}}, "backward": {"rev-vdW-DF2_zero_point_change_to_the_top_eV": 0.01, "rev-vdW-DF2_prefactor_over_the_top_at_300_°C_per_s": "7.1e+12", "log10_rate_constant_per_s": {"rev-vdW-DF2": [3.3, 5.0, 6.2], "r²SCAN+rVV10": [2.3, 4.2, 5.5], "optB88-vdW": [3.2, 4.9, 6.1], "RPBE": [4.1, 5.6, 6.7], "range": [1.8, 1.4, 1.2], "range_without_RPBE": [1.0, 0.8, 0.7]}}}, "in_rev-vdW-DF2": {"apart": {"acac*": "O to 1 Si (×2); C to 1 Co (×2)", "CH3CCHC(CH3)O*": "C to 1 Co and 1 Si; C to 1 Co (×2); O to 1 Si", "O*": "O to 1 Co and 2 Si"}, "along_the_path": {"before": {"eV_against_the_top_on_the_structures_mesh": -0.29, "parting_C9–O14_Å": 1.51, "bonded": "C to 1 Co (×2); O to 1 Si; C to 1 Co and 1 Si; O to 1 Co and 1 Si"}, "top": {"eV_against_the_top_on_the_structures_mesh": 0.0, "parting_C9–O14_Å": 2.1, "bonded": "C to 1 Co (×2); O to 1 Si; C to 1 Co and 1 Si; O to 1 Co and 1 Si"}, "after": {"eV_against_the_top_on_the_structures_mesh": -0.03, "parting_C9–O14_Å": 2.5, "bonded": "C to 1 Co (×3); O to 1 Si; O to 1 Co and 1 Si"}}, "at_the_top": {"bonds_to_the_slab_Å": {"C5–Co(s)": [2.1], "O6–Si(s)": [1.71], "C7–Co(s)": [2.05], "C9–Co(s)": [1.92], "C9–Si(s)": [2.43], "O14–Si(s)": [1.67], "O14–Co(s)": [1.94]}, "own_bonds_Å": {"C1–C5": 1.5, "C5–O6": 1.41, "C5–C7": 1.43, "C7–C9": 1.48, "C9–C10": 1.5}, "bader_charge_e": -2.15, "bader_charges_e": {"C1": 0.05, "C5": 0.39, "O6": -1.3, "C7": -0.12, "C9": -0.14, "C10": 0.02, "O14": -1.24}, "work_function_eV": {"clean": 4.79, "with_it": 4.48}, "d_band_centre_of_the_bonded_atoms_when_clean_eV": -1.15, "largest_move_of_a_slab_atom_Å": 0.28, "wavenumbers_cm-1": "154i 120 145 171 194 227 256 265 280 317 332 369 409 447 515 607 634 647 783 809 894 945 979 1012 1041 1093 1145 1206 1322 1348 1365 1396 1411 1414 1438 2901 2923 2962 2985 2989 3026 3030", "structure_Å": "C1 0.00 0.00 2.92; H2 -0.59 -0.88 2.61; H3 -0.40 0.35 3.88; H4 1.05 -0.30 3.06; C5 -0.12 1.11 1.91; O6 -1.45 1.55 1.76; C7 0.92 2.06 1.69; H8 1.87 1.93 2.23; C9 0.53 3.42 1.28; C10 -0.04 4.25 2.40; H11 -1.03 3.82 2.63; H12 0.59 4.18 3.30; H13 -0.18 5.31 2.13; O14 2.41 4.35 1.34; Co(s) 0.78 0.88 0.02; Si(s) -1.60 1.90 0.09; Co(s) 0.10 3.42 -0.59; Si(s) 1.67 5.21 0.10; Co(s) 3.79 3.94 0.04"}}, "run_times": ["a search for a fragment's poses with the learned potential PET-MAD (110 atoms): 1,300 s on 16 vCPUs (AMD EPYC).", "a search for a step's saddles with the learned potential PET-MAD (110 atoms): 2,257 s on 16 vCPUs (AMD EPYC).", "rev-vdW-DF2 search for a saddle and its ends in our DFT code, with the learned potential PET-MAD choosing the steps, 2 runs (110 atoms): 355 to 673 s each on 16 vCPUs (AMD EPYC).", "rev-vdW-DF2 relaxation of a slab in our DFT code (96 atoms): 26 s on 16 vCPUs (AMD EPYC).", "rev-vdW-DF2 single point on a slab in our DFT code, with a search for lower electronic states, 3 runs (96 to 110 atoms): 18 to 645 s each on 16 vCPUs (AMD EPYC).", "r²SCAN+rVV10 single point on a slab in our DFT code, with a search for lower electronic states, 2 runs (96 to 110 atoms): 173 to 263 s each on 16 vCPUs (AMD EPYC).", "optB88-vdW single point on a slab in our DFT code, with a search for lower electronic states, 2 runs (96 to 110 atoms): 42 to 80 s each on 16 vCPUs (AMD EPYC).", "RPBE single point on a slab in our DFT code, with a search for lower electronic states, 2 runs (96 to 110 atoms): 36 to 72 s each on 16 vCPUs (AMD EPYC).", "searches for saddles and their ends with a learned potential, and not DFT (110 atoms): 22 s on one shared H100.", "rev-vdW-DF2 force constants of an adsorbate by finite differences in our DFT code, 3 runs (110 atoms): 486 to 746 s each on 16 vCPUs (AMD EPYC)."]}